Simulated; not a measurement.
{"series": "Ti(CH3)Cl3* → Ti(CH2)Cl3* + H* on γ-TiAl(110)", "what_changes": "the layer that covers the face", "about": "These values are gathered from the members' own records, and the series may have further members that aren't given here. A pair of members is compared in the methods that have both. The methods disagree on it if two put it in opposite orders, each by more than any stated margin, and it's otherwise too close to tell if one is within that margin. Signs are counted likewise. A percentage is null where the mean size is within the margin. Agreement between methods doesn't show that they're right.", "quantities": [{"quantity": "the top above the free molecule, in eV", "methods_and_checks": ["Plane-wave PAW DFT. rev-vdW-DF2 made the structures and vibrations, from starts that learned potentials proposed, and r²SCAN+rVV10, optB88-vdW and RPBE are single points on those structures. optB88-vdW is close kin to rev-vdW-DF2, so their agreement shows little. RPBE has no dispersion, so it binds large fragments too weakly, to the slab and to each other. A star marks what is adsorbed. Energies are electronic, with no zero-point energy unless they say so. PET-MAD ran with D3 dispersion. A covered cell keeps its whole layer, and no barrier to getting through that is counted. Against 15 barriers of small molecules on Ru, Rh, Ir and NiAl, derived from measurements (three are those of functionals that match molecular beams, one of them RPBE), the mean absolute error was 0.41 eV (46% of the mean size) in rev-vdW-DF2, 0.50 (55%) in r²SCAN+rVV10, 0.35 (39%) in optB88-vdW and 0.16 (18%) in RPBE. On average rev-vdW-DF2 put the 7 from the gas 0.56 eV (77%) too low, the 5 splittings on the surface 0.29 eV (31%) too low and the 3 recombinations 0.28 eV (22%) too high. In rev-vdW-DF2, 29 differences between them of over 0.2 eV (0.87 on average) were 58% off, and 86% had the right sign. So rev-vdW-DF2 missed our pass mark (0.2 eV and 25%, with differences under 50% off and 85% right in sign). RPBE met it. Trends between faces are barely tested. No measured case had a halogen, a precursor or a large ligand, or was on Mo or a silicide. That check is of clean faces. Among spectators only two values were checked, water's binding among O on Ru and CO's barrier to burning among O on Rh (with 0.44 of a layer, against the measured 0.5), and the mean absolute error was 0.18 eV (20% of the mean size) in rev-vdW-DF2, 0.33 (37%) in r²SCAN+rVV10, 0.18 (21%) in optB88-vdW and 0.27 (30%) in RPBE. These are too few for a pass."], "members": [{"member": "none", "rev-vdW-DF2": -0.95, "r²SCAN+rVV10": -1.04, "optB88-vdW": -0.97, "RPBE": 0.33}, {"member": "CH3CH(CH2)CH3*, 5 in the cell, or 3.7 a nm² (CH3CH(CH2)CH3 is isobutyl, C4H9)", "note": "Its own record lists doubts. ", "rev-vdW-DF2": 0.1, "r²SCAN+rVV10": 0.06, "RPBE": 2.53}, {"member": "C2H5*, 9 in the cell, or 6.6 a nm²", "note": "Its own record lists doubts. ", "rev-vdW-DF2": 2.28, "r²SCAN+rVV10": 2.37, "optB88-vdW": 2.22, "RPBE": 3.93}, {"member": "CH3*, 12 in the cell, or 8.8 a nm²", "note": "On the lowest proposed path DFT couldn't converge this step's saddle, so the barrier is only an estimate, which may be too high or too low. Its own record lists doubts. ", "r²SCAN+rVV10": -0.18, "optB88-vdW": 0.31, "RPBE": 3.1}, {"member": "Cl*, 12 in the cell, or 8.8 a nm²", "note": "Its own record lists doubts.", "rev-vdW-DF2": 0.87, "r²SCAN+rVV10": 0.84, "optB88-vdW": 0.79, "RPBE": 2.43}, {"member": "H*, 12 in the cell, or 8.8 a nm²", "note": "Its own record lists doubts.", "rev-vdW-DF2": -1.13, "r²SCAN+rVV10": -1.19, "optB88-vdW": -1.27}, {"member": "Al*, 24 in the cell, or 17.5 a nm²", "r²SCAN+rVV10": 0.02, "optB88-vdW": -0.11, "RPBE": 1.09}, {"member": "Ti*, 26 in the cell, or 19.0 a nm²", "note": "Its own record lists doubts. ", "r²SCAN+rVV10": -7.22, "optB88-vdW": -6.51, "RPBE": -4.79}]}]}